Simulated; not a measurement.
{"formula": "Mn2(AsO4)(OH)", "space_group": "Pnnm", "property": "infrared spectrum", "method": {"name": "r²SCAN+U (U = 1.7 eV on Mn), from the harmonic vibrations at Γ and the Born charges, with those charges from Berry phases, and with the electronic permittivity in HSE06", "program": "dft", "known_error": "In our tests of r²SCAN on 200 measured infrared and Raman lines of 41 crystals, half of the frequencies were within 1.6% and nine in ten within 7%, soft ones worst, but no intensity was compared with a measurement; none of those tests was on a magnet."}, "notes": ["In our tests HSE06's electronic permittivity was 5% below the measured one in MnO, and 7 to 25% below PBEsol+U's in four oxides.", "By symmetry, the optical modes are 16Ag + 16B1g + 11B2g + 11B3g, seen in Raman spectra alone; 9B1u + 16B2u + 16B3u, seen in infrared spectra alone; and 10Au, seen in neither.", "Only a few kinds of bond are examined in naming a mode's motion, so it may also stretch others.", "The magnetic order has less symmetry than the atoms, and the modes are averaged over its domains, so any splitting that it causes is left out.", "The lines are at their harmonic, transverse frequencies. Stability away from Γ wasn't calculated. Intensities are areas, averaged over directions and for a mole of the formula as it's written. A relative one has the largest as 100, and is null where symmetry forbids the line. Brackets give the direction of the field that is absorbed. Only the main shares of the kinetic energy are given.", "Harmonic stretches of bonds to H lie several per cent above the real ones.", "The remaining notes are on the crystal's structure and ground state.", "In our tests on oxides of divalent Mn or Ni, the gap in r²SCAN with a U was mostly too narrow, by up to 1.8 eV.", "r²SCAN+U can choose the wrong magnetic order, or give one to a crystal that really has none."], "caution": "Some of these results are doubtful; see the notes after them.", "values": {"infrared_active_lines": 41, "strongest_line_cm-1": 778, "its_intensity_km_per_mol": 762, "total_intensity_km_per_mol": 4516, "highest_polar_longitudinal_frequency_cm-1": 3752, "lines": [{"frequency_cm-1": 52, "symmetry": "B3g", "relative_intensity": null, "raman_active": true, "kinetic_energy": "O 59%, As 26%"}, {"frequency_cm-1": 71, "symmetry": "B1u (∥ c)", "relative_intensity": 0, "raman_active": false, "kinetic_energy": "O 82%, Mn 17%", "motion": "turns AsO₄ groups"}, {"frequency_cm-1": 84, "symmetry": "B2g", "relative_intensity": null, "raman_active": true, "kinetic_energy": "Mn 39%, As 38%, O 24%", "motion": "shifts AsO₄ groups"}, {"frequency_cm-1": 87, "symmetry": "B3g", "relative_intensity": null, "raman_active": true, "kinetic_energy": "Mn 76%, O 20%"}, {"frequency_cm-1": 92, "symmetry": "B2u (∥ b)", "relative_intensity": 0, "raman_active": false, "kinetic_energy": "Mn 75%, O 24%"}, {"frequency_cm-1": 93, "symmetry": "Au", "relative_intensity": null, "raman_active": false, "kinetic_energy": "Mn 51%, O 29%, As 18%"}, {"frequency_cm-1": 96, "symmetry": "B2g", "relative_intensity": null, "raman_active": true, "kinetic_energy": "Mn 90%"}, {"frequency_cm-1": 103, "symmetry": "Ag", "relative_intensity": null, "raman_active": true, "kinetic_energy": "As 41%, O 34%, Mn 25%", "motion": "shifts AsO₄ groups"}, {"frequency_cm-1": 107, "symmetry": "B3u (∥ a)", "relative_intensity": 0, "raman_active": false, "kinetic_energy": "As 39%, O 36%, Mn 24%", "motion": "shifts AsO₄ groups"}, {"frequency_cm-1": 108, "symmetry": "B3g", "relative_intensity": null, "raman_active": true, "kinetic_energy": "Mn 47%, O 42%"}, {"frequency_cm-1": 110, "symmetry": "Au", "relative_intensity": null, "raman_active": false, "kinetic_energy": "Mn 65%, O 21%"}, {"frequency_cm-1": 113, "symmetry": "B3u (∥ a)", "relative_intensity": 0, "raman_active": false, "kinetic_energy": "Mn 75%, O 23%"}, {"frequency_cm-1": 122, "symmetry": "B2g", "relative_intensity": null, "raman_active": true, "kinetic_energy": "O 78%, Mn 22%", "motion": "turns AsO₄ groups"}, {"frequency_cm-1": 133, "symmetry": "B1g", "relative_intensity": null, "raman_active": true, "kinetic_energy": "O 36%, Mn 33%, As 31%"}, {"frequency_cm-1": 134, "symmetry": "B2u (∥ b)", "relative_intensity": 3, "raman_active": false, "kinetic_energy": "As 51%, O 28%, Mn 22%", "motion": "shifts AsO₄ groups"}, {"frequency_cm-1": 134, "symmetry": "B3g", "relative_intensity": null, "raman_active": true, "kinetic_energy": "Mn 76%, O 21%"}, {"frequency_cm-1": 136, "symmetry": "Ag", "relative_intensity": null, "raman_active": true, "kinetic_energy": "Mn 43%, O 31%, As 26%"}, {"frequency_cm-1": 138, "symmetry": "B2g", "relative_intensity": null, "raman_active": true, "kinetic_energy": "Mn 67%, O 32%"}, {"frequency_cm-1": 142, "symmetry": "B1u (∥ c)", "relative_intensity": 0, "raman_active": false, "kinetic_energy": "Mn 56%, O 37%"}, {"frequency_cm-1": 145, "symmetry": "B2u (∥ b)", "relative_intensity": 2, "raman_active": false, "kinetic_energy": "Mn 60%, O 37%"}, {"frequency_cm-1": 149, "symmetry": "Au", "relative_intensity": null, "raman_active": false, "kinetic_energy": "O 91%", "motion": "turns AsO₄ groups"}, {"frequency_cm-1": 152, "symmetry": "B1g", "relative_intensity": null, "raman_active": true, "kinetic_energy": "Mn 37%, O 31%, As 31%"}, {"frequency_cm-1": 155, "symmetry": "B3u (∥ a)", "relative_intensity": 4, "raman_active": false, "kinetic_energy": "Mn 79%, O 15%"}, {"frequency_cm-1": 167, "symmetry": "Ag", "relative_intensity": null, "raman_active": true, "kinetic_energy": "Mn 48%, O 28%, As 24%"}, {"frequency_cm-1": 198, "symmetry": "B1g", "relative_intensity": null, "raman_active": true, "kinetic_energy": "O 38%, As 31%, Mn 30%"}, {"frequency_cm-1": 199, "symmetry": "B2g", "relative_intensity": null, "raman_active": true, "kinetic_energy": "Mn 51%, O 35%"}, {"frequency_cm-1": 199, "symmetry": "B3u (∥ a)", "relative_intensity": 16, "raman_active": false, "kinetic_energy": "Mn 52%, As 27%, O 20%"}, {"frequency_cm-1": 204, "symmetry": "Au", "relative_intensity": null, "raman_active": false, "kinetic_energy": "Mn 44%, O 42%"}, {"frequency_cm-1": 205, "symmetry": "B2u (∥ b)", "relative_intensity": 13, "raman_active": false, "kinetic_energy": "O 53%, Mn 40%"}, {"frequency_cm-1": 205, "symmetry": "B3g", "relative_intensity": null, "raman_active": true, "kinetic_energy": "Mn 54%, O 36%"}, {"frequency_cm-1": 208, "symmetry": "B1u (∥ c)", "relative_intensity": 17, "raman_active": false, "kinetic_energy": "Mn 45%, O 37%, As 17%"}, {"frequency_cm-1": 211, "symmetry": "B2u (∥ b)", "relative_intensity": 0, "raman_active": false, "kinetic_energy": "Mn 61%, O 37%", "motion": "stretches Mn–O"}, {"frequency_cm-1": 215, "symmetry": "B1g", "relative_intensity": null, "raman_active": true, "kinetic_energy": "Mn 39%, O 39%, As 21%"}, {"frequency_cm-1": 220, "symmetry": "Ag", "relative_intensity": null, "raman_active": true, "kinetic_energy": "O 58%, Mn 36%"}, {"frequency_cm-1": 220, "symmetry": "B1g", "relative_intensity": null, "raman_active": true, "kinetic_energy": "Mn 57%, O 38%"}, {"frequency_cm-1": 225, "symmetry": "Ag", "relative_intensity": null, "raman_active": true, "kinetic_energy": "O 59%, Mn 34%"}, {"frequency_cm-1": 236, "symmetry": "B2u (∥ b)", "relative_intensity": 18, "raman_active": false, "kinetic_energy": "O 38%, Mn 38%, As 24%"}, {"frequency_cm-1": 237, "symmetry": "B3u (∥ a)", "relative_intensity": 0, "raman_active": false, "kinetic_energy": "Mn 46%, O 38%, As 16%"}, {"frequency_cm-1": 246, "symmetry": "Ag", "relative_intensity": null, "raman_active": true, "kinetic_energy": "O 45%, Mn 44%"}, {"frequency_cm-1": 247, "symmetry": "B3u (∥ a)", "relative_intensity": 0, "raman_active": false, "kinetic_energy": "O 83%, Mn 16%", "motion": "turns AsO₄ groups"}, {"frequency_cm-1": 261, "symmetry": "B1g", "relative_intensity": null, "raman_active": true, "kinetic_energy": "O 55%, Mn 39%"}, {"frequency_cm-1": 266, "symmetry": "B2g", "relative_intensity": null, "raman_active": true, "kinetic_energy": "O 93%", "motion": "stretches Mn–O"}, {"frequency_cm-1": 279, "symmetry": "B3g", "relative_intensity": null, "raman_active": true, "kinetic_energy": "O 94%", "motion": "stretches Mn–O"}, {"frequency_cm-1": 284, "symmetry": "B1u (∥ c)", "relative_intensity": 22, "raman_active": false, "kinetic_energy": "O 90%", "motion": "turns AsO₄ groups"}, {"frequency_cm-1": 295, "symmetry": "B3g", "relative_intensity": null, "raman_active": true, "kinetic_energy": "O 79%", "motion": "stretches Mn–O"}, {"frequency_cm-1": 298, "symmetry": "B3u (∥ a)", "relative_intensity": 25, "raman_active": false, "kinetic_energy": "O 62%, Mn 31%", "motion": "stretches Mn–O"}, {"frequency_cm-1": 299, "symmetry": "B1g", "relative_intensity": null, "raman_active": true, "kinetic_energy": "O 51%, Mn 36%"}, {"frequency_cm-1": 301, "symmetry": "Au", "relative_intensity": null, "raman_active": false, "kinetic_energy": "O 77%", "motion": "stretches Mn–O"}, {"frequency_cm-1": 317, "symmetry": "Ag", "relative_intensity": null, "raman_active": true, "kinetic_energy": "O 59%, Mn 36%"}, {"frequency_cm-1": 321, "symmetry": "B1u (∥ c)", "relative_intensity": 13, "raman_active": false, "kinetic_energy": "O 71%, Mn 21%", "motion": "stretches Mn–O"}, {"frequency_cm-1": 323, "symmetry": "B2g", "relative_intensity": null, "raman_active": true, "kinetic_energy": "O 80%", "motion": "stretches Mn–O"}, {"frequency_cm-1": 329, "symmetry": "Au", "relative_intensity": null, "raman_active": false, "kinetic_energy": "O 72%, Mn 17%", "motion": "stretches Mn–O"}, {"frequency_cm-1": 335, "symmetry": "B2g", "relative_intensity": null, "raman_active": true, "kinetic_energy": "O 75%", "motion": "stretches Mn–O"}, {"frequency_cm-1": 336, "symmetry": "B2u (∥ b)", "relative_intensity": 7, "raman_active": false, "kinetic_energy": "O 69%, Mn 19%", "motion": "shifts OH groups"}, {"frequency_cm-1": 346, "symmetry": "B3g", "relative_intensity": null, "raman_active": true, "kinetic_energy": "O 75%", "motion": "bends AsO₄ groups"}, {"frequency_cm-1": 354, "symmetry": "B1u (∥ c)", "relative_intensity": 19, "raman_active": false, "kinetic_energy": "O 71%, As 18%", "motion": "stretches Mn–O"}, {"frequency_cm-1": 366, "symmetry": "Ag", "relative_intensity": null, "raman_active": true, "kinetic_energy": "O 65%, As 21%", "motion": "bends AsO₄ groups"}, {"frequency_cm-1": 367, "symmetry": "B2u (∥ b)", "relative_intensity": 25, "raman_active": false, "kinetic_energy": "O 71%", "motion": "bends AsO₄ groups"}, {"frequency_cm-1": 367, "symmetry": "Au", "relative_intensity": null, "raman_active": false, "kinetic_energy": "O 92%", "motion": "stretches Mn–O"}, {"frequency_cm-1": 372, "symmetry": "B3u (∥ a)", "relative_intensity": 11, "raman_active": false, "kinetic_energy": "O 67%, As 28%", "motion": "bends AsO₄ groups"}, {"frequency_cm-1": 391, "symmetry": "Ag", "relative_intensity": null, "raman_active": true, "kinetic_energy": "O 78%", "motion": "bends AsO₄ groups"}, {"frequency_cm-1": 394, "symmetry": "B2u (∥ b)", "relative_intensity": 2, "raman_active": false, "kinetic_energy": "O 72%", "motion": "stretches Mn–O"}, {"frequency_cm-1": 405, "symmetry": "B1g", "relative_intensity": null, "raman_active": true, "kinetic_energy": "O 70%, As 17%", "motion": "bends AsO₄ groups"}, {"frequency_cm-1": 415, "symmetry": "B3u (∥ a)", "relative_intensity": 0, "raman_active": false, "kinetic_energy": "O 80%, Mn 16%", "motion": "shifts OH groups"}, {"frequency_cm-1": 420, "symmetry": "B2g", "relative_intensity": null, "raman_active": true, "kinetic_energy": "O 90%", "motion": "bends AsO₄ groups"}, {"frequency_cm-1": 422, "symmetry": "B1g", "relative_intensity": null, "raman_active": true, "kinetic_energy": "O 94%", "motion": "bends AsO₄ groups"}, {"frequency_cm-1": 425, "symmetry": "Au", "relative_intensity": null, "raman_active": false, "kinetic_energy": "O 88%", "motion": "bends AsO₄ groups"}, {"frequency_cm-1": 426, "symmetry": "B3g", "relative_intensity": null, "raman_active": true, "kinetic_energy": "O 86%", "motion": "bends AsO₄ groups"}, {"frequency_cm-1": 435, "symmetry": "B2u (∥ b)", "relative_intensity": 23, "raman_active": false, "kinetic_energy": "O 85%", "motion": "stretches Mn–O"}, {"frequency_cm-1": 440, "symmetry": "B1u (∥ c)", "relative_intensity": 17, "raman_active": false, "kinetic_energy": "O 93%", "motion": "bends AsO₄ groups"}, {"frequency_cm-1": 460, "symmetry": "B3u (∥ a)", "relative_intensity": 2, "raman_active": false, "kinetic_energy": "O 86%", "motion": "bends AsO₄ groups"}, {"frequency_cm-1": 460, "symmetry": "Ag", "relative_intensity": null, "raman_active": true, "kinetic_energy": "O 80%", "motion": "bends AsO₄ groups"}, {"frequency_cm-1": 471, "symmetry": "B1g", "relative_intensity": null, "raman_active": true, "kinetic_energy": "O 87%", "motion": "shifts OH groups"}, {"frequency_cm-1": 483, "symmetry": "B3u (∥ a)", "relative_intensity": 19, "raman_active": false, "kinetic_energy": "O 86%", "motion": "bends AsO₄ groups"}, {"frequency_cm-1": 491, "symmetry": "B1g", "relative_intensity": null, "raman_active": true, "kinetic_energy": "O 88%", "motion": "bends AsO₄ groups"}, {"frequency_cm-1": 493, "symmetry": "Ag", "relative_intensity": null, "raman_active": true, "kinetic_energy": "O 87%", "motion": "shifts OH groups"}, {"frequency_cm-1": 496, "symmetry": "B2u (∥ b)", "relative_intensity": 13, "raman_active": false, "kinetic_energy": "O 83%", "motion": "bends AsO₄ groups"}, {"frequency_cm-1": 665, "symmetry": "B1u (∥ c)", "relative_intensity": 8, "raman_active": false, "kinetic_energy": "H 89%", "motion": "turns OH groups"}, {"frequency_cm-1": 666, "symmetry": "Au", "relative_intensity": null, "raman_active": false, "kinetic_energy": "H 82%, O 17%", "motion": "turns OH groups"}, {"frequency_cm-1": 670, "symmetry": "B3g", "relative_intensity": null, "raman_active": true, "kinetic_energy": "H 88%", "motion": "turns OH groups"}, {"frequency_cm-1": 673, "symmetry": "B2g", "relative_intensity": null, "raman_active": true, "kinetic_energy": "H 79%, O 19%", "motion": "turns OH groups"}, {"frequency_cm-1": 762, "symmetry": "B3u (∥ a)", "relative_intensity": 67, "raman_active": false, "kinetic_energy": "O 81%, As 18%", "motion": "stretches As–O antisymmetrically"}, {"frequency_cm-1": 765, "symmetry": "B2u (∥ b)", "relative_intensity": 0, "raman_active": false, "kinetic_energy": "O 82%, As 18%", "motion": "stretches As–O antisymmetrically"}, {"frequency_cm-1": 776, "symmetry": "B3g", "relative_intensity": null, "raman_active": true, "kinetic_energy": "O 78%, As 19%", "motion": "stretches As–O antisymmetrically"}, {"frequency_cm-1": 778, "symmetry": "B1u (∥ c)", "relative_intensity": 100, "raman_active": false, "kinetic_energy": "O 79%, As 19%", "motion": "stretches As–O antisymmetrically"}, {"frequency_cm-1": 786, "symmetry": "Ag", "relative_intensity": null, "raman_active": true, "kinetic_energy": "O 84%", "motion": "stretches As–O antisymmetrically"}, {"frequency_cm-1": 789, "symmetry": "B3u (∥ a)", "relative_intensity": 11, "raman_active": false, "kinetic_energy": "O 69%, H 16%, As 15%", "motion": "stretches As–O antisymmetrically"}, {"frequency_cm-1": 789, "symmetry": "B2g", "relative_intensity": null, "raman_active": true, "kinetic_energy": "O 68%, As 19%", "motion": "stretches As–O antisymmetrically"}, {"frequency_cm-1": 793, "symmetry": "B1g", "relative_intensity": null, "raman_active": true, "kinetic_energy": "O 59%, H 38%", "motion": "stretches As–O"}, {"frequency_cm-1": 793, "symmetry": "Au", "relative_intensity": null, "raman_active": false, "kinetic_energy": "O 71%, As 19%", "motion": "stretches As–O antisymmetrically"}, {"frequency_cm-1": 795, "symmetry": "B2u (∥ b)", "relative_intensity": 81, "raman_active": false, "kinetic_energy": "O 82%, As 16%", "motion": "stretches As–O antisymmetrically"}, {"frequency_cm-1": 795, "symmetry": "Ag", "relative_intensity": null, "raman_active": true, "kinetic_energy": "H 66%, O 33%", "motion": "turns OH groups"}, {"frequency_cm-1": 803, "symmetry": "B2u (∥ b)", "relative_intensity": 35, "raman_active": false, "kinetic_energy": "O 54%, H 44%"}, {"frequency_cm-1": 806, "symmetry": "Ag", "relative_intensity": null, "raman_active": true, "kinetic_energy": "O 66%, H 25%", "motion": "stretches As–O"}, {"frequency_cm-1": 806, "symmetry": "B3u (∥ a)", "relative_intensity": 6, "raman_active": false, "kinetic_energy": "O 93%", "motion": "stretches As–O"}, {"frequency_cm-1": 814, "symmetry": "B1g", "relative_intensity": null, "raman_active": true, "kinetic_energy": "O 61%, H 35%", "motion": "stretches As–O"}, {"frequency_cm-1": 826, "symmetry": "B2u (∥ b)", "relative_intensity": 0, "raman_active": false, "kinetic_energy": "O 49%, H 46%"}, {"frequency_cm-1": 847, "symmetry": "B1g", "relative_intensity": null, "raman_active": true, "kinetic_energy": "O 74%, As 15%", "motion": "stretches As–O antisymmetrically"}, {"frequency_cm-1": 853, "symmetry": "Ag", "relative_intensity": null, "raman_active": true, "kinetic_energy": "O 89%", "motion": "stretches As–O"}, {"frequency_cm-1": 859, "symmetry": "B3u (∥ a)", "relative_intensity": 0, "raman_active": false, "kinetic_energy": "H 70%, O 25%", "motion": "turns OH groups"}, {"frequency_cm-1": 890, "symmetry": "B1g", "relative_intensity": null, "raman_active": true, "kinetic_energy": "O 75%, As 16%", "motion": "stretches As–O antisymmetrically"}, {"frequency_cm-1": 3750, "symmetry": "B2u (∥ b)", "relative_intensity": 7, "raman_active": false, "kinetic_energy": "H 94%", "motion": "stretches O–H"}, {"frequency_cm-1": 3751, "symmetry": "B3u (∥ a)", "relative_intensity": 7, "raman_active": false, "kinetic_energy": "H 94%", "motion": "stretches O–H"}, {"frequency_cm-1": 3751, "symmetry": "Ag", "relative_intensity": null, "raman_active": true, "kinetic_energy": "H 94%", "motion": "stretches O–H"}, {"frequency_cm-1": 3753, "symmetry": "B1g", "relative_intensity": null, "raman_active": true, "kinetic_energy": "H 94%", "motion": "stretches O–H"}]}, "structure": {"cell": {"a": 8.536, "b": 8.728, "c": 6.33}, "sites": [["Mn", "4e", 0, 0, 0.2481], ["Mn", "4g", 0.1422, 0.3672, 0], ["H", "4g", 0.2168, 0.0827, 0], ["As", "4g", 0.2452, 0.7451, 0], ["O", "4g", 0.1043, 0.609, 0], ["O", "4g", 0.1136, 0.128, 0], ["O", "4g", 0.4172, 0.6471, 0], ["O", "8h", 0.2249, 0.8592, 0.2154]], "relaxed_in": "r²SCAN+U (U = 1.7 eV on Mn)", "starting_structure": "a measured one from the Crystallography Open Database"}, "ground_state": {"method": "r²SCAN+U", "program": "dft", "energy_above_hull_meV_per_atom": 0, "magnetic_order": "antiferromagnetic"}, "notes_on_the_results": {"notes": ["The second strongest line, at 795 cm⁻¹, is 81% as strong as the strongest, so a small error could make them change places.", "The Born charges, as means over directions and each element's atoms, are 2.36 for Mn, 0.37 for H, 3.41 for As and −1.70 for O. A line's dipole needn't follow from the mean Born charges, since their principal values run from −2.74 to −0.94 for O.", "The remaining notes are on the crystal's structure and ground state.", "In rougher runs, whose k-points may differ, another magnetic order lies only 3.0 meV per Mn above the one that is given, and has a gap in r²SCAN+U that is about 0.3 eV narrower."]}, "run_times": {"this_property": ["r²SCAN+U finite-difference Γ-point phonons with their ground state (72 atoms, 24 k-points, spin-polarised): 2.1 h on 16 vCPUs (Intel Xeon).", "r²SCAN+U single point with Berry-phase polarisation, 55 runs (72 atoms, 36 k-points, spin-polarised): 44 s to 6.0 min each on 16 vCPUs, summing to 2.8 h.", "HSE06 single point (72 atoms, 6 k-points, spin-polarised): 2.6 min on 16 vCPUs (Intel Xeon).", "HSE06 DFPT permittivity and Born charges with their ground state (72 atoms, 6 k-points, further k-points of its own for the field's response, spin-polarised): 61 min on 32 vCPUs (Intel Xeon).", "Together these used 113 vCPU-hours."]}}